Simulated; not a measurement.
{"property": "formation energy and charge levels of a defect in a 2D semiconductor or insulator", "host": "monolayer MoTe₂ (2H)", "formula": "MoTe2", "defect": "Zn on a site of Mo", "symbol": "Zn_Mo", "series": ["Atoms on a site of Mo, in monolayer MoTe₂, with what is put in changing", "Monolayers with Zn on the site of a cation, with the host changing"], "method": "Plane-wave PAW DFT in our DFT code, on a free-standing monolayer that repeats only in its plane, with no symmetry and no vibrations. r²SCAN+rVV10 made 123 rough relaxations in a cell of 36 sites at one k-point, from different sites, remade bonds, random moves and net spins, and from the lowest neutral shapes among 120 relaxations in the learned potential PET-MAD and in another. r²SCAN+rVV10 relaxed the lowest few at each charge in the main cell of 108 sites at Γ, and HSE06, which has no dispersion here, relaxed the lowest few of those, and each charge's shape at the next. r²SCAN+rVV10 also tried HSE06's lowest. rev-vdW-DF2 relaxed only r²SCAN+rVV10's lowest, or failing that HSE06's. Each of these three functionals has its own lattice, which is held. Forces were brought under 0.025 eV/Å. The charges from −2 to +2 were tried. The screened hybrid is a single point on HSE06's structure. It is r²SCAN with a share of exact exchange that follows the sheet's calculated screening, from 5% at short range to 100% at long range. Spin–orbit coupling is only in the values that name it, which are single points with any moment along the normal. Each listed charge's lowest state in the main cell was tested by our DFT code's search for lower electronic states. A charged cell is corrected to a lone defect by our own form of the dielectric-slab correction (after Komsa and others, Phys. Rev. X 4, 031044), with r²SCAN+rVV10's static polarisabilities and the far atoms' potentials.", "lab_check_and_known_error": "This kind missed its lab check for levels, sites and ionisation energies, and passed it for the type of doping. The levels were measured by tunnelling in Mo and W dichalcogenides on substrates, while these sheets are free, and are themselves uncertain by 0.1 to 0.35 eV. With spin–orbit shifts added, HSE06's one-electron levels missed 21 measured depths by 0.30 eV on average (14% of the gap, against a mark of 10%), mostly by being shallower, and ordered 87% of clearly different pairs rightly. Its charge transition levels missed 12 by 0.29 eV (15%), the screened hybrid's by 0.27 (14%), and both ordered only 55% rightly. HSE06 had the measured type of doping in 24 of 26 cases, and the site, shape or spin in 10 of 14, some of them measured on thicker crystals, and two hosts' ionisation energies missed by 3% on average. Before doubtful measurements were set aside those were 25 of 29, 10 of 15 and, for three hosts, 6%. No formation energy was checked against a measurement. In r²SCAN+rVV10, and mostly in Mo and W dichalcogenides, a cell about twice as large moved formation energies and levels by 0.02 eV on average (under 1% of the mean energy or gap), though a shallow carrier's can move by 0.2. In that functional VASP repeated 49 formation energies to 0.02 eV on average (0.7% of their mean size), and 99 levels to under 0.01 eV (0.3% of the gap). In 59 cases from across this kind, a search with three times the starts found an HSE06 state that was over 0.1 eV lower (4% of a typical gap) at 10 of 195 charges, by up to 0.85 eV, though at none in a Mo or W dichalcogenide.", "definitions": "A defect counts as named while its guests stay near their sites and no other atom leaves its own by most of a bond. Other defects of the same atoms, such as swaps, weren't searched in full. Charge transition levels are thermodynamic, between the lowest shapes and spins found at each charge, and include the weakly screened energy of charging a sheet in vacuum. Of the band gaps, only the screened hybrid's and G₀W₀'s have that energy too, so a level just beyond another method's edge (a negative depth) can be inside a free sheet's gap. The screened hybrid's depths can be a few tenths of an eV too large, as its gap is mostly wider than G₀W₀'s and lacks spin–orbit coupling. A substrate or a dielectric would narrow the gap, and make donors and acceptors shallower. A carrier spreads over the cell if its mean weight on the outer half of the atoms is over 60% of that on all. A charge that is only such a carrier isn't counted, and a method that doesn't hold a charge has no value for its levels. A defect that is positive at mid-gap acts as a donor, and one that is negative as an acceptor, while a neutral one may still be a deep trap. There two charges are given where a level lies within 0.1 eV, and a neutral defect's spread carrier counts as given up. The screening length is 2π times the in-plane polarisability. One-electron levels are Kohn–Sham eigenvalues above that method's valence band, aligned by the far atoms with no charge correction. They're among the ten bands on either side of the last filled one, less those that spread over the cell. Without spin or spin–orbit coupling each holds two electrons. HSE06's solid reservoirs have r²SCAN+rVV10's cells, which are scaled to its own minimum unless they hold layers, chains or molecules. In a limit that is rich in one of the host's elements, the monolayer sets the other's, and no further compound is considered. A method in which the monolayer is unstable against its elements has no such limits. Heights count from the bent sheet, and nearest atoms are in Å from the defect's middle, with z along the normal. Moments are Hirshfeld's. A small v is a vacancy.", "notes": ["Zn_Mo(0) has another spin within 0.05 eV in HSE06, so its spin is undecided.", "Zn_Mo(-1) is counted, in r²SCAN+rVV10 and the runs that start from it, with a net spin of 3 μB.", "Zn_Mo(-1) has another spin within 0.05 eV in HSE06, so its spin is undecided.", "Zn_Mo(-1) has opposed moments in HSE06, which favours them, so it may be a broken-symmetry stand-in for the true spin state. Its largest moment is 0.8 μB there, and 0.5 in r²SCAN+rVV10.", "Zn_Mo(-2) is counted, in r²SCAN+rVV10 and the runs that start from it, with another shape. There: One Zn lies 0.40 Å along the normal and 0.65 Å sideways from a site of Mo, with 5 Te at 2.65 (×2), 2.73 (×2) and 2.75 Å and 2 Mo at 3.07 Å. From it, that site's other neighbours are 1 Te at 3.83 Å. The sheet bends by 0.2 Å across the cell.", "Zn_Mo(-2) has another spin within 0.05 eV in HSE06, so its spin is undecided.", "Zn_Mo(-2) has opposed moments in HSE06, which favours them, so it may be a broken-symmetry stand-in for the true spin state. Its largest moment is 0.9 μB there, and 0.6 in r²SCAN+rVV10.", "In HSE06 the level to the charge +2 lies well inside the valence band, and isn't listed.", "In HSE06 and the screened hybrid the charge -2 is stable over less than 0.15 eV, which is within the method's error."], "host_values": {"lattice_constants_Å": {"HSE06": [3.512], "r²SCAN+rVV10": [3.54], "rev-vdW-DF2": [3.538]}, "bonds_in_HSE06_Å": {"Mo–Te": [2.7]}, "band_gap_eV": {"HSE06": 1.57, "screened hybrid": 1.9, "r²SCAN+rVV10": 1.17, "rev-vdW-DF2": 1.11, "r²SCAN+rVV10 with spin–orbit coupling": 1.04, "G₀W₀ from r²SCAN, on HSE06's structure": 1.67}, "valence_band_from_the_vacuum_eV": {"HSE06": -5.22, "screened hybrid": -5.4, "r²SCAN+rVV10": -5.08, "rev-vdW-DF2": -5.08, "r²SCAN+rVV10 with spin–orbit coupling": -4.95}, "static_screening_length_in_r²SCAN+rVV10_Å": 67.6, "carriers_trapped_by_the_perfect_sheet": {"about": "In the same cells and methods, the sheet with no defect was searched for a pair of holes or of electrons that traps itself, from joined atoms and broken bonds, and in HSE06 for a single carrier, from a few distortions. A positive depth means that they are lower trapped than in the band, and a negative one that the state is metastable. No barrier to trapping was calculated, and none of this was checked against a measurement.", "states": [{"carriers": "an electron", "structure_in_HSE06": "No bond is made or broken. The largest moment is 0.78 μB, on Mo.", "transition": "(0/-1)", "below_the_conduction_band_eV": {"HSE06": -0.06, "screened hybrid": 0.02}}, {"carriers": "two electrons", "structure_in_HSE06": "No bond is made or broken. The largest moment is 0.80 μB, on Mo.", "transition": "(0/-2)", "below_the_conduction_band_eV": {"HSE06": -0.33, "screened hybrid": -0.24}}]}, "formation_energy_eV_per_formula_unit": {"HSE06": -1.0, "r²SCAN+rVV10": -0.66, "rev-vdW-DF2": -0.53}}, "formation_energy_when_neutral_eV": {"from hcp Zn and bcc Mo": {"HSE06": 3.34, "r²SCAN+rVV10": 3.18, "rev-vdW-DF2": 3.28}, "on the two limits": "They are lower bounds, since a guest's own compounds with the host's elements may form first, which can raise them by several eV.", "Mo-rich, with Zn from hcp Zn": {"HSE06": 3.34, "r²SCAN+rVV10": 3.18, "rev-vdW-DF2": 3.28}, "Te-rich, with Zn from hcp Zn": {"HSE06": 2.34, "r²SCAN+rVV10": 2.52, "rev-vdW-DF2": 2.75}}, "charge_with_the_Fermi_level_at_mid_gap": {"HSE06": "0 or -1", "screened hybrid": "0", "r²SCAN+rVV10": "0 or -1", "rev-vdW-DF2": "0 or -1"}, "charges_stable_within_the_gap": {"HSE06": [1, 0, -1, -2], "screened hybrid": [1, 0, -1, -2]}, "charge_transition_levels": [{"transition": "(+1/0)", "from_the_vacuum_eV": {"HSE06": -5.0, "screened hybrid": -4.96, "r²SCAN+rVV10": -4.99, "rev-vdW-DF2": -5.04, "r²SCAN+rVV10 with spin–orbit coupling": -4.97}, "above_the_valence_band_eV": {"HSE06": 0.21, "screened hybrid": 0.44, "r²SCAN+rVV10": 0.08, "rev-vdW-DF2": 0.04, "r²SCAN+rVV10 with spin–orbit coupling": -0.03}, "below_the_conduction_band_eV": {"HSE06": 1.36, "screened hybrid": 1.47, "r²SCAN+rVV10": 1.09, "rev-vdW-DF2": 1.07, "r²SCAN+rVV10 with spin–orbit coupling": 1.06}}, {"transition": "(0/-1)", "caution": "Some of these results are doubtful; see the notes after them.", "from_the_vacuum_eV": {"HSE06": -4.35, "screened hybrid": -4.3, "r²SCAN+rVV10": -4.39, "rev-vdW-DF2": -4.49, "r²SCAN+rVV10 with spin–orbit coupling": -4.37}, "above_the_valence_band_eV": {"HSE06": 0.87, "screened hybrid": 1.1, "r²SCAN+rVV10": 0.68, "rev-vdW-DF2": 0.59, "r²SCAN+rVV10 with spin–orbit coupling": 0.57}, "below_the_conduction_band_eV": {"HSE06": 0.7, "screened hybrid": 0.81, "r²SCAN+rVV10": 0.49, "rev-vdW-DF2": 0.51, "r²SCAN+rVV10 with spin–orbit coupling": 0.46}, "notes_on_the_results": {"caution": ["At the charge -1, r²SCAN+rVV10 has another shape or spin than HSE06, and rev-vdW-DF2 starts from that."]}}, {"transition": "(-1/-2)", "caution": "Some of these results are doubtful; see the notes after them.", "from_the_vacuum_eV": {"HSE06": -3.74, "screened hybrid": -3.69, "r²SCAN+rVV10": -3.71, "rev-vdW-DF2": -3.78, "r²SCAN+rVV10 with spin–orbit coupling": -3.7}, "above_the_valence_band_eV": {"HSE06": 1.47, "screened hybrid": 1.71, "r²SCAN+rVV10": 1.36, "rev-vdW-DF2": 1.3, "r²SCAN+rVV10 with spin–orbit coupling": 1.24}, "below_the_conduction_band_eV": {"HSE06": 0.09, "screened hybrid": 0.2, "r²SCAN+rVV10": -0.19, "rev-vdW-DF2": -0.19, "r²SCAN+rVV10 with spin–orbit coupling": -0.21}, "notes_on_the_results": {"caution": ["In HSE06 and the screened hybrid the perfect sheet's own level for trapped electrons is deeper than this one or within 0.2 eV of it, so in this step the defect holds them little better, if at all. At the charge -1, r²SCAN+rVV10 has another shape or spin than HSE06, and rev-vdW-DF2 starts from that. At the charge -2, r²SCAN+rVV10 has another shape or spin than HSE06, and rev-vdW-DF2 starts from that."]}}], "agreement_of_the_methods": "HSE06, r²SCAN+rVV10 and rev-vdW-DF2 agree on the sign of the formation energy from the elements, and span 0.16 eV, or 5% of the largest. HSE06, screened hybrid, r²SCAN+rVV10 and rev-vdW-DF2 agree on its charge at mid-gap, though a level lies close to there. From the vacuum, the 4 functionals' (+1/0) levels span 0.08 eV, or 5% of HSE06's gap. From the vacuum, the 4 functionals' (0/-1) levels span 0.19 eV, or 12% of HSE06's gap. From the vacuum, the 4 functionals' (-1/-2) levels span 0.09 eV, or 6% of HSE06's gap.", "states": [{"charge": 1, "method": "HSE06", "net_spin_μB": 5, "structure": "One Zn lies on a site of Mo, with 6 Te at 2.75 Å.", "largest_moments_μB": ["Mo 0.50", "Mo 0.50", "Mo 0.50", "Mo 0.50", "Mo 0.50", "Mo 0.50", "Te 0.28"], "Bader_charges_e": ["Zn +0.53"], "one_electron_levels_in_the_gap_eV": {"HSE06": ["1.04: up, empty, 73% on Mo, 27% on Te", "1.42 (×2): up, empty, 60% on Mo, 39% on Te", "0.70 (×2): down, empty, 81% on Te, 14% on Mo, 5% on Zn", "0.98: down, empty, 74% on Mo, 22% on Te", "1.03 (×2): down, empty, 68% on Mo, 30% on Te"], "r²SCAN+rVV10 with spin–orbit coupling": ["0.31 (×2): empty", "0.43: empty", "0.49: empty", "0.54: empty", "0.66: empty", "1.01 (×2): empty"]}, "charge_correction_eV": 0.64, "nearest_atoms": ["Zn 0.00 0.00 0.00", "Te 1.86 -1.07 1.71", "Te 1.86 -1.07 -1.72", "Te -1.87 -1.07 -1.72", "Te -1.87 -1.07 1.71", "Te 0.00 2.16 1.71", "Te 0.00 2.16 -1.71", "Mo 1.86 -3.19 0.00", "Mo -1.86 -3.19 0.00", "Mo 3.70 -0.01 0.00", "Mo -3.70 -0.01 0.00", "Mo 1.83 3.22 0.00", "Mo -1.84 3.22 0.00"], "next_states_found": [{"higher_by_eV": {"HSE06": 0.13}, "net_spin_μB": 3, "structure": "One Zn lies 0.26 Å sideways from a site of Mo, with 6 Te at 2.67 (×2) and 2.81 (×4) Å."}, {"higher_by_eV": {"HSE06": 0.15}, "net_spin_μB": 1, "structure": "One Zn lies 0.26 Å sideways from a site of Mo, with 6 Te at 2.67 (×2) and 2.81 (×4) Å. Its moments are opposed (a broken-symmetry state), so this isn't a true gap between multiplets."}]}, {"charge": 0, "method": "HSE06", "net_spin_μB": 4, "structure": "One Zn lies 0.34 Å sideways from a site of Mo, with 6 Te at 2.73 (×3), 2.75, 2.88 and 2.95 Å.", "largest_moments_μB": ["Mo 0.60", "Mo 0.60", "Mo 0.48", "Mo 0.48", "Mo 0.46", "Mo 0.46", "Te 0.37"], "Bader_charges_e": ["Zn +0.60"], "one_electron_levels_in_the_gap_eV": {"HSE06": ["0.05: up, filled, 78% on Te, 18% on Mo", "0.08: up, filled, 67% on Mo, 32% on Te", "0.15: up, filled, 78% on Te, 16% on Mo, 5% on Zn", "1.06: up, empty, 73% on Mo, 26% on Te", "1.49: up, empty, 58% on Mo, 41% on Te", "1.55: up, empty, 60% on Mo, 39% on Te", "0.29: down, filled, 78% on Te, 16% on Mo, 6% on Zn", "0.96: down, empty, 84% on Te, 13% on Mo", "1.08 (×2): down, empty, 69% on Mo, 28% on Te", "1.13: down, empty, 69% on Mo, 30% on Te"], "r²SCAN+rVV10 with spin–orbit coupling": ["0.06 (×2): filled", "0.18: filled", "0.50: empty", "0.54: empty", "0.57: empty", "0.61: empty", "0.70: empty"]}, "nearest_atoms": ["Zn 0.00 0.00 -0.04", "Te 2.08 -1.19 -1.63", "Te 2.09 -1.20 1.66", "Te 0.34 2.04 -1.82", "Te -1.60 -1.31 -1.82", "Te -1.58 -1.30 1.78", "Te 0.34 2.02 1.79", "Mo -3.34 -0.21 -0.01", "Mo -1.48 3.00 -0.01", "Mo 2.12 3.06 0.00", "Mo -1.59 -3.35 -0.01", "Mo 2.16 -3.36 0.01", "Mo 4.00 -0.18 0.01", "Te -3.19 1.85 -1.78", "Te -3.19 1.85 1.76"], "next_states_found": [{"higher_by_eV": {"HSE06": 0.03}, "net_spin_μB": 2, "structure": "One Zn lies 0.08 Å along the normal and 0.38 Å sideways from a site of Mo, with 6 Te at 2.73 (×4), 2.81 and 3.07 Å and 2 Mo at 3.31 Å. Its moments are opposed (a broken-symmetry state), so this isn't a true gap between multiplets."}, {"higher_by_eV": {"HSE06": 0.21}, "net_spin_μB": 4, "structure": "One Zn lies 0.88 Å sideways from a site of Mo, with 4 Te at 2.63 Å and 2 Mo at 2.91 Å. From it, that site's other neighbours are 2 Te at 3.35 and 3.37 Å."}]}, {"charge": -1, "method": "HSE06", "net_spin_μB": 1, "structure": "One Zn lies 0.15 Å along the normal and 0.65 Å sideways from a site of Mo, with 5 Te at 2.67, 2.70 (×2), 2.71 and 2.92 Å and 2 Mo at 3.07 Å. From it, that site's other neighbours are 1 Te at 3.38 Å.", "largest_moments_μB": ["Mo 0.76", "Mo 0.74", "Mo 0.70", "Mo -0.59", "Te -0.50", "Mo 0.38", "Te -0.30"], "Bader_charges_e": ["Zn +0.57"], "one_electron_levels_in_the_gap_eV": {"HSE06": ["0.01: up, filled, 72% on Mo, 26% on Te", "0.05: up, filled, 67% on Mo, 30% on Te", "0.17: up, filled, 68% on Mo, 30% on Te", "0.30: up, filled, 77% on Te, 18% on Mo, 5% on Zn", "1.09: up, empty, 75% on Te, 22% on Mo", "1.15: up, empty, 58% on Mo, 40% on Te", "0.07: down, filled, 75% on Te, 22% on Mo", "0.21: down, filled, 77% on Te, 18% on Mo, 5% on Zn", "0.25: down, filled, 58% on Mo, 39% on Te", "1.07: down, empty, 70% on Mo, 27% on Te", "1.35: down, empty, 69% on Mo, 30% on Te"], "r²SCAN+rVV10 with spin–orbit coupling": ["0.03: filled", "0.13: filled", "0.17 (×2): filled", "0.21: filled", "0.66: empty", "0.70 (×2): empty", "0.78: empty"]}, "charge_correction_eV": 0.65, "nearest_atoms": ["Zn 0.00 0.00 -0.16", "Te -2.23 -1.34 -1.48", "Te -0.61 1.93 -1.91", "Te 1.36 -1.54 -1.90", "Te -0.60 1.82 1.75", "Te 1.26 -1.47 1.73", "Te -2.40 -1.43 1.74", "Mo 3.04 -0.37 -0.06", "Mo 1.24 2.81 -0.06", "Mo -2.34 2.90 -0.01", "Mo -4.26 -0.39 0.06", "Mo 1.41 -3.53 -0.02", "Mo -2.51 -3.55 0.05", "Te 2.95 1.68 -1.83", "Te 2.93 1.67 1.72"], "next_states_found": [{"higher_by_eV": {"HSE06": 0.01}, "net_spin_μB": 3, "structure": "One Zn lies 0.18 Å along the normal and 0.74 Å sideways from a site of Mo, with 5 Te at 2.67 (×2), 2.71 (×2) and 2.95 Å and 2 Mo at 3.00 Å. From it, that site's other neighbours are 1 Te at 3.46 Å. Its moments are opposed (a broken-symmetry state), so this isn't a true gap between multiplets."}, {"higher_by_eV": {"HSE06": 0.04}, "net_spin_μB": 3, "structure": "One Zn lies 0.37 Å sideways from a site of Mo, with 6 Te at 2.73 (×4) and 2.92 (×2) Å. Its moments are opposed (a broken-symmetry state), so this isn't a true gap between multiplets."}]}, {"charge": -2, "method": "HSE06", "net_spin_μB": 2, "structure": "One Zn lies 0.72 Å along the normal and 0.26 Å sideways from a site of Mo, with 4 Te at 2.60 (×3) and 2.67 Å. From it, that site's other neighbours are 2 Te at 3.37 and 3.48 Å. The sheet bends by 0.2 Å across the cell.", "largest_moments_μB": ["Mo 0.91", "Mo 0.77", "Mo 0.74", "Mo 0.68", "Mo -0.67", "Mo -0.48", "Te 0.32"], "Bader_charges_e": ["Zn +0.59"], "one_electron_levels_in_the_gap_eV": {"HSE06": ["0.01: up, filled, 57% on Te, 38% on Mo, 5% on Zn", "0.09: up, filled, 65% on Mo, 33% on Te", "0.14: up, filled, 65% on Mo, 33% on Te", "0.23: up, filled, 56% on Mo, 41% on Te", "0.34: up, filled, 68% on Te, 28% on Mo", "1.37: up, empty, 53% on Mo, 45% on Te", "0.14: down, filled, 54% on Te, 43% on Mo", "0.27: down, filled, 65% on Te, 32% on Mo", "0.31: down, filled, 48% on Mo, 48% on Te", "1.09: down, empty, 50% on Mo, 47% on Te", "1.51: down, empty, 67% on Mo, 32% on Te"], "r²SCAN+rVV10 with spin–orbit coupling": ["0.05: filled", "0.09: filled", "0.20 (×2): filled", "0.28: filled", "0.32 (×2): filled", "0.35: filled", "0.76: empty", "0.84: empty", "0.88: empty"]}, "charge_correction_eV": 2.64, "nearest_atoms": ["Zn 0.00 0.00 -0.83", "Te 1.34 -0.82 1.33", "Te -0.23 2.37 -1.87", "Te -2.18 -1.02 -1.82", "Te 1.89 -1.12 -2.22", "Te -0.21 2.27 1.67", "Te -2.10 -1.02 1.75", "Mo 3.44 0.04 -0.22", "Mo 1.75 -3.05 -0.20", "Mo -3.90 0.04 0.03", "Mo -2.00 3.33 0.03", "Mo 1.56 3.36 -0.05", "Mo -2.22 -3.07 -0.03", "Te -0.28 -3.90 -1.81", "Te 3.26 2.19 -1.86"], "next_states_found": [{"higher_by_eV": {"HSE06": 0.01}, "net_spin_μB": 0, "structure": "One Zn lies 0.70 Å along the normal and 0.24 Å sideways from a site of Mo, with 4 Te at 2.60 (×3) and 2.69 Å. From it, that site's other neighbours are 2 Te at 3.31 and 3.41 Å. The sheet bends by 0.1 Å across the cell. Its moments are opposed (a broken-symmetry state), so this isn't a true gap between multiplets."}, {"higher_by_eV": {"HSE06": 0.07}, "net_spin_μB": 2, "structure": "One Zn lies 0.05 Å sideways from a site of Mo, with 6 Te at 2.78 (×2), 2.82 (×3) and 2.85 Å. Its moments are opposed (a broken-symmetry state), so this isn't a true gap between multiplets."}]}], "lowest_neutral_shapes_of_the_search": [{"method": "r²SCAN+rVV10, roughly, in the small cell", "above_the_lowest_eV": 0.0, "net_spin_μB": 4, "structure": "One Zn lies 0.19 Å sideways from a site of Mo, with 6 Te at 2.72 (×2), 2.80 (×2) and 2.84 (×2) Å."}, {"method": "r²SCAN+rVV10, roughly, in the small cell", "above_the_lowest_eV": 0.07, "net_spin_μB": 4, "structure": "One Zn lies 1.01 Å sideways from a site of Mo, with 4 Te at 2.64 Å and 2 Mo at 2.83 Å. From it, that site's other neighbours are 2 Te at 3.43 and 3.48 Å."}, {"method": "r²SCAN+rVV10, roughly, in the small cell", "above_the_lowest_eV": 0.08, "net_spin_μB": 2, "structure": "One Zn lies 0.39 Å sideways from a site of Mo, with 6 Te at 2.65 (×2) and 2.83 (×4) Å."}, {"method": "r²SCAN+rVV10, roughly, in the small cell", "above_the_lowest_eV": 0.11, "net_spin_μB": 2, "structure": "One Zn lies 0.26 Å along the normal and 0.95 Å sideways from a site of Mo, with 5 Te at 2.61 (×2), 2.69 (×2) and 3.10 Å and 2 Mo at 2.88 Å. From it, that site's other neighbours are 1 Te at 3.71 Å."}], "run_times": ["r²SCAN+rVV10 single point in our DFT code (36 atoms): 14 s on 4 vCPUs (AMD EPYC).", "r²SCAN+rVV10 rough relaxations of the search, up to eight in turn, in our DFT code, 29 runs (36 atoms): 53 to 957 s each on 4 vCPUs (AMD EPYC, Intel Xeon).", "relaxations with a learned potential, and not DFT (36 atoms): 11 s on one shared H100.", "relaxations with the learned potential PET-MAD, and not DFT (36 atoms): 49 s on 16 vCPUs (Intel Xeon).", "r²SCAN+rVV10 single point in our DFT code, 7 runs (108 atoms): 43 to 215 s each on 16 vCPUs (AMD EPYC, Intel Xeon).", "r²SCAN+rVV10 relaxation in our DFT code, 23 runs (108 atoms): 99 to 1,029 s each on 16 vCPUs (AMD EPYC, Intel Xeon).", "HSE06 single point in our DFT code (108 atoms): 14 s on one H100.", "HSE06 relaxation in our DFT code, 27 runs (108 atoms): 18 to 88 s each on one H200.", "HSE06 relaxation in our DFT code, 2 runs (108 atoms): 2,030 to 2,320 s each on 16 vCPUs (Intel Xeon).", "HSE06 search for a lower electronic state in our DFT code, 3 runs (108 atoms): 1,401 to 4,220 s each on 32 vCPUs (AMD EPYC 9755, Intel Xeon).", "r²SCAN+rVV10 search for a lower electronic state in our DFT code, 9 runs (108 atoms): 283 to 1,253 s each on 16 vCPUs (AMD EPYC, Intel Xeon).", "screened hybrid single point in our DFT code (108 atoms): 31 s on one H200.", "screened hybrid single point with a search for a lower electronic state in our DFT code (108 atoms): 4,170 s on 32 vCPUs (AMD EPYC).", "rev-vdW-DF2 single point in our DFT code (108 atoms): 26 s on 16 vCPUs (AMD EPYC).", "rev-vdW-DF2 relaxation with a search for a lower electronic state in our DFT code, 5 runs (108 atoms): 307 to 882 s each on 16 vCPUs (Intel Xeon).", "r²SCAN+rVV10 spin–orbit single point in our DFT code (108 atoms): 15 s on one H200.", "r²SCAN+rVV10 spin–orbit single point with a search for a lower electronic state in our DFT code (108 atoms): 1,669 s on 32 vCPUs (Intel Xeon).", "HSE06 search for a lower electronic state in our DFT code, 4 runs (108 atoms): 52 to 55 s each on one H200.", "screened hybrid single point with a search for a lower electronic state in our DFT code, 4 runs (108 atoms): 132 to 167 s each on one H200.", "r²SCAN+rVV10 spin–orbit single point with a search for a lower electronic state in our DFT code, 4 runs (108 atoms): 61 to 67 s each on one H200."]}